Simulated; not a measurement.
{"formula": "BaNi2Zn", "space_group": "Pmma", "property": "Bader charges", "method": {"name": "r²SCAN, with Bader's analysis of the density", "program": "our DFT code", "known_error": "In our tests on over 100 crystals, our DFT code's and VASP's mean charges of an element differed by 0.01 e in the median, and by about 0.3 e at most, in perchlorates, where our DFT code's match a calculation with all the electrons."}, "notes": ["A Bader charge is not an oxidation state: in a salt it's usually smaller, and in an alloy it also counts how the atoms share the space.", "Our own script averages the atoms' charges, and gives any maximum of the density on a bond between two like atoms of a non-metal or metalloid to those atoms.", "Electrons between the atoms, as in an electride, count as an atom's unless the density has a maximum there."], "structure": {"cell": {"a": 5.134, "b": 4.035, "c": 7.819}, "sites": [["Ba", "2e", 0.25, 0, 0.3185], ["Ni", "2b", 0, 0.5, 0], ["Ni", "2e", 0.25, 0, 0.9413], ["Zn", "2f", 0.25, 0.5, 0.7429]], "relaxed_in": "r²SCAN", "starting_structure": "a calculated one, made by putting other elements into a structure from the Materials Project or the Crystallography Open Database and relaxing it with the learned potential PET-OMat"}, "values": {"mean_charges_e": {"Ba": 1.12, "Ni": -0.33, "Zn": -0.46}, "mean_basin_volumes_Å3": {"Ba": 27.7, "Ni": 14.5, "Zn": 24.3}}, "ground_state": {"method": "r²SCAN", "program": "our DFT code", "energy_above_hull_meV_per_atom": 18, "magnetic_order": "none"}, "notes_on_the_results": {"notes": ["The remaining notes are on the crystal's structure and ground state.", "The crystal lies 18 meV per atom above another structure of this formula, one from OQMD in space group R-3m."]}, "run_times": {"this_property": ["Our DFT code, r²SCAN single point with Bader charges (8 atoms, 560 k-points): 43 s on 4 vCPUs (AMD EPYC)."]}}